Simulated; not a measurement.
{"formula": "Sc2GaAl3", "space_group": "Pmm2", "property": "electric field gradients and quadrupole couplings", "method": {"name": "r²SCAN", "program": "dft", "known_error": "In our tests on 74 crystals, 83 quadrupole couplings of various elements lay typically 10% from the measured ones, and within 25% four times in five, though small ones can be far off."}, "notes": ["The gradients are for atoms at rest. Vzz is the tensor's principal value of largest size. A coupling is the size of eQVzz/h, for the isotope's tabulated quadrupole moment Q (Stone, IAEA, INDC(NDS)-0833, 2021). A site's number counts its element's sites in the structure's order."], "caution": "Some of these results are doubtful; see the notes after them.", "values": {"sites": {"Sc1": {"Vzz_1e21_V_per_m2": -3.11, "asymmetry": 0.11, "isotope": "45Sc", "quadrupole_coupling_size_MHz": 16.5, "highest_NQR_line_MHz": 3.54}, "Sc2": {"Vzz_1e21_V_per_m2": -2.92, "asymmetry": 0.07, "isotope": "45Sc", "quadrupole_coupling_size_MHz": 15.6, "highest_NQR_line_MHz": 3.33}, "Ga": {"Vzz_1e21_V_per_m2": 6.22, "asymmetry": 0.02, "isotope": "69Ga", "quadrupole_coupling_size_MHz": 25.7, "highest_NQR_line_MHz": 12.9}, "Al1": {"Vzz_1e21_V_per_m2": 1.68, "asymmetry": 0.36, "Vzz_axis": "along a", "isotope": "27Al", "quadrupole_coupling_size_MHz": 5.95, "highest_NQR_line_MHz": 1.74}, "Al2": {"Vzz_1e21_V_per_m2": 1.29, "asymmetry": 0.4, "Vzz_axis": "along a", "isotope": "27Al", "quadrupole_coupling_size_MHz": 4.59, "highest_NQR_line_MHz": 1.34}, "Al3": {"Vzz_1e21_V_per_m2": 2.07, "asymmetry": 0.01, "Vzz_axis": "along a", "isotope": "27Al", "quadrupole_coupling_size_MHz": 7.35, "highest_NQR_line_MHz": 2.21}}}, "structure": {"cell": {"a": 3.195, "b": 4.406, "c": 7.653}, "sites": [["Sc", "1a", 0, 0, 0], ["Sc", "1b", 0, 0.5, 0.4982], ["Ga", "1c", 0.5, 0, 0.3329], ["Al", "1c", 0.5, 0, 0.6636], ["Al", "1d", 0.5, 0.5, 0.1676], ["Al", "1d", 0.5, 0.5, 0.8321]], "relaxed_in": "r²SCAN", "starting_structure": "a calculated one from the Alexandria database"}, "ground_state": {"method": "r²SCAN", "program": "dft", "energy_above_hull_meV_per_atom": 34, "magnetic_order": "none"}, "notes_on_the_results": {"notes": ["By Löwdin's projections, Al1's p orbital along the axis of Vzz holds 0.77 electrons, and the two across it 0.80 each on average; Al2's p orbital along the axis of Vzz holds 0.78 electrons, and the two across it 0.78 each on average; Al3's p orbital along the axis of Vzz holds 0.77 electrons, and the two across it 0.83 each on average. These counts move charge from anions to cations, so they compare only between sites with like neighbours, and to about 0.03 electron. In our tests an imbalance of under 0.2 electron followed the gradient poorly.", "At Sc1, Sc2 and Ga, a coarser mesh of k-points may change the gradient by up to a quarter, or by 0.04 × 10²¹ V/m² where it is small."]}, "run_times": {"this_property": ["r²SCAN single point with electric field gradients (6 atoms, 3,648 k-points): 19 s on 16 vCPUs (AMD EPYC).", "r²SCAN single point with electric field gradients (6 atoms, 1,680 k-points): 36 s on 4 vCPUs (AMD EPYC).", "r²SCAN single point (6 atoms, 840 k-points): 27 s on 4 vCPUs (AMD EPYC).", "Together these used 9.3 vCPU-minutes."]}}